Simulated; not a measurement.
{"formula": "LiCaSb", "space_group": "Pnma", "property": "electronic permittivity and Born charges", "method": {"name": "HSE06 perturbation theory, with the ions held, on the structure from r²SCAN", "program": "dft", "known_error": "In our tests of HSE06 on 19 crystals without moments, the electronic permittivity was typically 2% from the measured one, and at worst 35% too low."}, "notes": ["The indices and the reflectance, at normal incidence, hold well below the gap and above the vibrations, and the polarisability is by Clausius and Mossotti's relation. A single permittivity is a mean over directions, and the single index and the reflectance follow from the mean electronic permittivity. The principal indices are listed lowest first, and the birefringence is their spread.", "Tensors have x along a and y in the plane of a and b, and a Born tensor is that of the atom at its site's listed position, with a row for each direction of the field.", "The structure's stability wasn't tested in HSE06.", "The values leave out spin–orbit coupling.", "The remaining notes are on the crystal's structure and ground state.", "With spin–orbit coupling a gap in r²SCAN is usually too narrow, so it needn't be nearer the real one than the gap without."], "caution": "Some of these results are doubtful; see the notes after them.", "values": {"electronic_permittivity": 8.92, "refractive_index": 2.99, "principal_refractive_indices": [2.964, 2.987, 3.008], "birefringence": 0.044, "reflectance_below_the_gap": 0.248, "electronic_polarisability_Å3_per_formula_unit": 12.8, "electronic_permittivity_tensor": [[9.05, 0, 0], [0, 8.79, 0], [0, 0, 8.92]], "born_charges_e": [{"site": "Li", "mean": 0.83, "tensor": [[0.84, 0, 0.06], [0, 0.8, 0], [0, 0, 0.85]]}, {"site": "Ca", "mean": 2.27, "tensor": [[2.25, 0, 0.04], [0, 2.34, 0], [0.06, 0, 2.23]]}, {"site": "Sb", "mean": -3.1, "tensor": [[-3.09, 0, 0.07], [0, -3.13, 0], [-0.09, 0, -3.09]]}]}, "structure": {"cell": {"a": 7.657, "b": 4.626, "c": 8.321}, "sites": [["Li", "4c", 0.1507, 0.25, 0.0721], ["Ca", "4c", 0.0106, 0.25, 0.7023], ["Sb", "4c", 0.2685, 0.25, 0.4002]], "relaxed_in": "r²SCAN", "starting_structure": "a calculated one from the Materials Project"}, "ground_state": {"method": "r²SCAN", "program": "dft", "energy_above_hull_meV_per_atom": 0, "magnetic_order": "none"}, "notes_on_the_results": {"notes": ["Where the gap without exact exchange is narrow or closed, as it is here, HSE06's electronic permittivity can be far off.", "The remaining notes are on the crystal's structure and ground state.", "Without spin–orbit coupling, a narrow gap in r²SCAN of a compound of Sb, Te, Hg or Tl can be too wide as well as too narrow."]}, "run_times": {"this_property": ["HSE06 single point (12 atoms, 45 k-points): 17 s on 16 vCPUs (AMD EPYC).", "HSE06 DFPT permittivity and Born charges with their ground state (12 atoms, 45 k-points, 576-point k-mesh for the field's response in a reduced basis, 896-point k-mesh for the sum of the electric susceptibility, 12-point k-mesh for the exact exchange in that response): 32 min on 32 vCPUs (AMD EPYC).", "Together these used 17 vCPU-hours."]}}